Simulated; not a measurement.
{"formula": "TaRu3", "space_group": "Pm-3m", "property": "electron–phonon coupling and superconductivity", "method": {"name": "Harmonic phonons and their coupling to the electrons by linear response in PBEsol, with spin–orbit coupling, and then the isotropic Eliashberg equations, with an assumed μ* of 0.13, the conventional value (arXiv:cond-mat/9604124), which we take at the phonons' root mean square energy", "program": "dft", "known_error": "In our tests on 11 heavy superconductors it gave 0.4 to 3.4 times the measured transition temperatures, and typically 0.8 times."}, "notes": ["The mesh of phonons stands for a supercell 12 Å wide. The electrons' smearing of 0.4 eV, with which the phonons were calculated, can hide a weak charge-density wave. For the sums over the Fermi surface, the phonons and their coupling were interpolated onto a much denser mesh.", "Our own script gets the gap at 0 K, which is Δ and not 2Δ, from the isotropic transition by Mitrović's fit, the coherence length from that gap, and the penetration depth from λ and the plasma energy, as means over directions for a crystal without defects.", "It's in PBEsol since the DFT code's linear response in r²SCAN doesn't take spin–orbit coupling."], "caution": "Some of these results are doubtful; see the notes after them.", "structure": {"cell": {"a": 3.872}, "sites": [["Ta", "1a", 0, 0, 0], ["Ru", "3c", 0, 0.5, 0.5]], "relaxed_in": "r²SCAN", "starting_structure": "a calculated one from the Materials Project"}, "values": {"electron_phonon_coupling_lambda": 0.72, "lambda_by_the_element_that_moves": {"Ta": 0.2, "Ru": 0.52}, "three_lowest_branches_share_of_lambda_percent": 31, "most_strongly_coupled_share_of_the_zone_that_gives_half_of_lambda_percent": 48, "superconducting_temperature_K": 5.4, "superconducting_temperature_at_other_mu_star_K": {"0.10": 7.2, "0.16": 3.9}, "superconducting_temperature_anisotropic_K": 5.9, "superconducting_temperature_by_mcmillans_formula_K": 5.7, "superconducting_temperature_by_allen_and_dynes_formula_K": 5.9, "superconducting_gap_meV": 0.85, "gap_spread_percent": 58, "london_penetration_depth_nm": 33, "coherence_length_nm": 81, "sommerfeld_coefficient_with_phonon_enhancement_mJ_per_K2_per_mol_of_formula_units": 17, "states_of_both_spins_at_fermi_level_per_eV_per_atom": 1.02, "plasma_energy_eV": 7.7, "root_mean_square_fermi_speed_1e6_m_per_s": 0.57, "coupling_weighted_logarithmic_mean_phonon_energy_meV": 17, "coupling_weighted_root_mean_square_phonon_energy_meV": 19, "lambda_times_mean_square_phonon_energy_meV2": 250, "phonon_energy_below_which_half_of_lambda_lies_meV": 18, "highest_phonon_energy_meV": 27}, "ground_state": {"method": "r²SCAN", "program": "dft", "energy_above_hull_meV_per_atom": 65, "magnetic_order": "none"}, "notes_on_the_results": {"notes": ["The values aren't for the structure given, but for the one to which it relaxes again in PBEsol without spin–orbit coupling, where its volume is 1.4% smaller.", "The anisotropic transition temperature is from equations that let the gap vary over the Fermi surface, and follow the density of states away from the Fermi level. At a quarter of that temperature, the middle 90% of the states at the Fermi level have gaps of 0.57 to 1.09 meV, a spread of 58% of their mean.", "With an eighth of the points on the mesh for the Fermi surface, λ comes out within 1%, and the transition within 0.1 K. The full mesh's density of states is within 3% of the converged one. The phonons' own mesh wasn't refined. The phonons were calculated directly at none of the wavevectors that would double the primitive cell, so an instability there could be missed."]}, "run_times": {"this_property": ["PBEsol single point (4 atoms, 256 k-points): 5 s on 4 vCPUs (AMD EPYC).", "PBEsol relaxation, 2 runs (4 atoms, 5 steps): 6 s (686 k-points) and 10 s (3,456 k-points) on 4 vCPUs (AMD EPYC).", "PBEsol+SOC DFPT electron–phonon coupling with its ground state, Boltzmann resistivity and Eliashberg equations (4 atoms, 9×9×9 k-mesh, 3×3×3 q-mesh, 26×26×26 fine k- and q-mesh): 27 min on 60 vCPUs (Intel Xeon).", "Together these used 27 vCPU-hours."]}}